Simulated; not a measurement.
{"formula": "DyPtAs", "space_group": "P6_3/mmc", "property": "band gap", "method": {"name": "HSE06, without phonons or spin–orbit coupling", "program": "our DFT code", "known_error": "In our tests HSE06 closed several narrow gaps, of up to 0.3 eV, and an optical one of 0.75 eV. A zero can also be false where the real crystal has a lower symmetry."}, "notes": ["The remaining notes are on the crystal's structure and ground state.", "Dy is calculated as trivalent, with its 4f electrons held in the core, so their moment and levels are left out. Its PAW file is pslibrary's, regenerated with an added f projector that was set by agreement with VASP.", "The ground state's values with spin–orbit coupling are our DFT code's without it, plus the changes that VASP finds in r²SCAN, since our DFT code can't add it with our PAW files that hold 4f electrons in the core."], "caution": "The crystal's structure or ground state is in some doubt; see the notes after the results.", "values": {"band_gap_eV": 0.0}, "structure": {"cell": {"a": 4.265, "c": 15.238}, "sites": [["Dy", "2a", 0, 0, 0], ["Dy", "2b", 0, 0, 0.25], ["Pt", "4f", "1/3", "2/3", 0.1354], ["As", "4f", "1/3", "2/3", 0.6165]], "relaxed_in": "r²SCAN", "starting_structure": "a calculated one from the Materials Project"}, "ground_state": {"method": "r²SCAN", "program": "our DFT code", "energy_above_hull_meV_per_atom": 0, "band_gap_eV": 0.0, "band_gap_with_spin_orbit_eV": 0.0, "magnetic_order_without_4f_moments": "none"}, "notes_on_the_results": {"notes": ["The remaining notes are on the crystal's structure and ground state.", "Learned potentials relaxed some other structures of this formula and put them higher, and DFT didn't calculate them, so one may still be lower."]}, "run_times": {"this_property": ["Our DFT code, HSE06 single point with band energies (12 atoms, 98 k-points, bands at 2 k-points): 2.4 min on 16 vCPUs (AMD EPYC)."]}}